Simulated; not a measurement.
{"formula": "Cs3NpF7", "space_group": "Cm", "property": "Mössbauer parameters", "of": {"nucleus": "237Np"}, "method": {"name": "r²SCAN", "program": "dft", "known_error": "In our tests its isomer shifts missed 6 measured ones by 6 mm/s on average, of a range of 92."}, "notes": ["The parameters are for atoms at rest. They are calculated with harder PAW data than usual. Velocities are for the γ ray of 59.54 keV. They are calculated without the U, on the structure and in the magnetic order that r²SCAN+U gave. The coupling is eQVzz, for the ground level's tabulated quadrupole moment Q of +3886 mb (Stone, IAEA, INDC(NDS)-0833, 2021).", "The isomer shift is against NpAl₂, from the density at the nucleus by a straight line that is fitted to the measured shifts of 6 sites. So few sites, of which only one is in a metal, make the known error itself unsure. The one of Np(VI) was missed by 16 mm/s when it was left out of the fit. We haven't compared this nucleus's calculated couplings with measured ones.", "Spin–orbit coupling is left out, which can move the gradients at and beside Np. In our tests it moved some heavy elements' by next to nothing, and Bi's in Bi₂Se₃ by over half.", "The gradients are those of the magnetic state, whose order, uneven filling of the orbitals or slight distortion can give a site a gradient or an asymmetry that the structure's symmetry forbids.", "The remaining notes are on the crystal's structure and ground state.", "The ground state's moments on neptunium are the spins alone, without the orbital moments that spin–orbit coupling brings. The real moments on neptunium, and their order, may be quite different, or they may vanish.", "With spin–orbit coupling a gap in r²SCAN+U is usually too narrow, so it needn't be nearer the real one than the gap without.", "r²SCAN+U can choose the wrong magnetic order, or give one to a crystal that really has none."], "caution": "The crystal's structure or ground state is in some doubt; see the notes after the results.", "values": {"sites": {"Np": {"isomer_shift_mm_per_s": -6, "quadrupole_coupling_mm_per_s": null}}}, "structure": {"cell": {"a": 9.467, "b": 8.974, "c": 7.666, "beta": 124.29}, "sites": [["Cs", "2a", 0, 0, 0], ["Cs", "4b", 0.0001, 0.2611, 0.5079], ["Np", "2a", 0.4579, 0, 0.977], ["F", "2a", 0.1629, 0, 0.7691], ["F", "2a", 0.367, 0, 0.1906], ["F", "2a", 0.6271, 0, 0.8624], ["F", "4b", 0.1262, 0.3291, 0.2117], ["F", "4b", 0.3707, 0.2058, 0.777]], "relaxed_in": "r²SCAN+U (U = 1 eV on Np)", "starting_structure": "a calculated one from the Alexandria database"}, "ground_state": {"method": "r²SCAN+U", "program": "dft", "energy_above_hull_meV_per_atom": 0, "magnetic_order": "ferromagnetic", "kind_of_order_is_decided_in_this_method": false}, "notes_on_the_results": {"notes": ["At Np the calculation gives a quadrupole coupling eQVzz of +1.87 mm/s, from Vzz = +0.96 at 63° to its shortest bond (to F) and η = 0.35, with Vzz in 10²¹ V/m².", "No quadrupole coupling is given as a value, since the f shell may be partly filled, and this calculation can't be relied on for which of its orbitals are filled.", "No hyperfine field is given, since at Np it usually comes mostly from the 5f electrons' orbital moment, which needs spin–orbit coupling.", "The remaining notes are on the crystal's structure and ground state.", "The magnetic order is undecided, since the lowest states are too close to rank with confidence.", "The electrons with a U may settle in several states, and this is the lowest that a search found in this cell."]}, "run_times": {"this_property": ["r²SCAN single point (11 atoms, 36 k-points, spin-polarised): 74 s on 4 vCPUs (Intel Xeon).", "r²SCAN single point (11 atoms, 147 k-points, spin-polarised): 26 s on 16 vCPUs (AMD EPYC).", "r²SCAN single point with electric field gradients (11 atoms, 147 k-points, spin-polarised, 800 eV cutoff): 66 s on 16 vCPUs (AMD EPYC).", "Together these used 29 vCPU-minutes."]}}